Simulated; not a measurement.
{"formula": "P3Te2O12", "space_group": "R-3", "property": "magnetic ground state among collinear orders", "method": {"name": "r²SCAN", "program": "dft", "known_error": "On insulators without a U in our tests, it told rightly whether a magnet has a net moment or is an antiferromagnet in 124 of 135, missed measured ordered moments by 0.4 μB on average, and gave an order to 9 of 22 that really have none. Its competing phases and elements may have used any of our builds. Put on one zero, their energies agreed within 0.13 meV per atom in nine of ten, but about one magnetic run in fifty ended in another state."}, "notes": ["The moments are spins alone, and a site's is that within a sphere whose radius is about 0.4 of its atom's shortest bond.", "A label such as Te1 counts that element's sites, in the structure's order.", "The values leave out spin–orbit coupling."], "caution": "Some of these results are doubtful; see the notes after them.", "structure": {"cell": {"a": 8.611, "c": 21.924}, "sites": [["P", "18f", 0.0021, 0.3023, 0.2537], ["Te", "6c", 0, 0, 0.1579], ["Te", "6c", 0, 0, 0.3623], ["O", "18f", 0.0185, 0.7596, 0.6814], ["O", "18f", 0.0341, 0.1945, 0.5799], ["O", "18f", 0.0771, 0.2284, 0.8938], ["O", "18f", 0.0856, 0.2134, 0.2126]], "relaxed_in": "r²SCAN", "starting_structure": "a calculated one from the Materials Project"}, "values": {"magnetic_order": "antiferromagnetic", "kind_of_order_is_decided_in_this_method": false, "net_moment_μB_per_formula_unit": 0.0, "site_moments_μB": {"Te1": [0.14, -0.14], "O1": [0.02, -0.02], "O2": [0.01, -0.01], "O3": [0.1, -0.1], "O4": [0.07, -0.07]}, "list_of_orders": [{"order": "the ground state's order (spins opposed in none of the O3–O3 pairs at 3.14 Å and all at 4.97 Å)", "energy_meV_per_magnetic_atom": -0.2}, {"order": "parallel spins", "energy_meV_per_magnetic_atom": 0}, {"order": "spins opposed in 1/3 of the O3–O3 pairs at 3.14 Å and none at 4.97 Å", "energy_meV_per_magnetic_atom": 0.1}, {"order": "spins opposed in 1/3 of the O3–O3 pairs at 3.14 Å and all at 4.97 Å", "energy_meV_per_magnetic_atom": 0.2}]}, "ground_state": {"method": "r²SCAN", "program": "dft", "energy_above_hull_meV_per_atom": 57}, "notes_on_the_results": {"notes": ["Another order may be lowest once the structure distorts, so the kind of order isn't decided.", "By their coarse meshes of k-points, the list's energies can be several meV off.", "Spins are parallel out to 4.92 Å, and opposed in all of the O3–O3 pairs at 4.97 Å and in none of the Te1–Te1 pairs at 4.99 Å. Each spin is spread over several atoms or lies between them. The spin density's absolute value adds up to 1.11 μB per formula unit, and the moments within atomic spheres, without their signs, to 0.75. The state that counts as parallel spins has a net moment of 1.00 μB per formula unit.", "This is the lowest state found from nine collinear starts. The list's distances and energies, per magnetic atom, are from rougher runs with fewer k-points, on the structure relaxed from parallel spins. With the full k-points, and relaxed only where that promised a gain, this state lies 0.2 meV per magnetic atom below parallel spins. Relaxing this order promised next to no gain, so its structure is the one to which the parallel start relaxed. The list leaves out the starts that lost their opposed spins, or that were compared only on other k-points, and some higher states. The atoms that count as magnetic here are half of the Te and half of the O.", "Where a spin is spread over several atoms, as here, the gap in r²SCAN was typically about half of HSE06's in our tests.", "By the formula's charges, its Te has a partly filled s shell, so in the real crystal those ions may split into two valences, and have no moments. In our tests the lowest forms of BaBiO₃, SrBiO₃ and BiO₂ had two Bi sites and no moments.", "In a separate calculation of its elastic constants, with parallel spins, a strained cell relaxed to 0.6 meV per atom below this state, so the crystal would distort."]}}